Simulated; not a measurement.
{"material": "perovskite SrTiO₃ with 1 Mg for Ti and 2 Ta for Ti in 8 formula units, in the lowest arrangement found, stress-free", "wanted": "its permittivity, soft modes and gap, as a capacitor's dielectric", "series": ["perovskite SrTiO₃ with 1 Mg for Ti in 8 formula units, made neutral, in the lowest arrangement found, stress-free: what makes it neutral changes", "perovskite SrTiO₃ with 1 Mg for Ti and 2 M for Ti in 8 formula units, in the lowest arrangement found, stress-free: M changes", "perovskite SrTiO₃ with n times 1 Mg for Ti and 2 Ta for Ti, in the lowest arrangement found, stress-free: the share changes", "perovskite SrTiO₃ with 1 M for Ti and 2 Ta for Ti in 8 formula units, in the lowest arrangement found, stress-free: M changes", "perovskite ATiO₃ with 1 Mg for Ti and 2 Ta for Ti in 8 formula units, in the lowest arrangement found, stress-free: A changes", "perovskite SrMO₃ with 1 Mg for M and 2 Ta for M in 8 formula units, in the lowest arrangement found, stress-free: M changes"], "method": "Plane-wave PAW DFT in VASP 6.6.1 (a patched build, r10), at 0 K and without spin, in a neutral periodic cell, Sr₈Ti₅MgTa₂O₂₄. It has a cutoff of 600 eV, mostly the GW potentials, a correction for Pulay stress, and 8 k-points, moved a quarter of a step off Γ. The learned potential PET-MAD relaxed all 6 distinct arrangements of the added and missing atoms. It then searched for distortions from 190 shaken starts, and PBEsol relaxed its lowest 6 minima and went on from the lowest. The arrangements had two searches, of which the second and longer favoured symmetric ones, and replaced the first only if PBEsol put it 3 meV per formula unit lower. As the cell repeats, its added Mg and Ta atoms form endless sheets of sites under 4 Å apart. Each functional relaxed the atoms and the lattice itself, and went on downhill wherever a vibration at Γ was unstable, alone or with a strain, whose stiffness was taken from the learned potential. So only distortions with this cell's period were tried. Force constants are by central differences: along all 117 directions in PBEsol, and along the soft and polar ones (21 in r²SCAN+rVV10 and 26 in the LDA) in the others, with PBEsol's between the rest. Optical permittivities and Born charges are by perturbation theory, which VASP doesn't have for meta-GGAs. So each permittivity that is labelled r²SCAN+rVV10 has that functional's structure and forces, but PBEsol's optical part and Born charges on that structure. For fields of 1 MV/cm, the atoms are relaxed at fixed strain under the field's forces on their zero-field Born charges, with the symmetry that the field leaves. Gaps are on a finer mesh through Γ. A hybrid's is for the r²SCAN+rVV10 structure, as PBEsol's gap there plus the hybrid's change from it on a coarse mesh. The dielectric-dependent hybrid is PBE0 with its share of exact exchange set to 1 over PBEsol's mean optical permittivity there.", "definitions": "Permittivities are relative and at fixed strain, for one domain with classical ions at 0 K, and have no part from moving walls, hopping defects or carriers. a, b and c are the conventional axes of the ideal perovskite structure, as this cell deforms them. Where it shears them, values along a, b and c are along the three perpendicular directions that lie nearest to them. A mean is a third of the trace. A numerical range is for every force constant being 0.1 eV/Å² stiffer or softer, and a permittivity is given as over a value where a direction that carries a dipole is too flat to resolve. The permittivity between two fields is the change in electric displacement over the change in field, each applied to the relaxed cell. An axis's soft mode is the lowest transverse vibration that gives at least a tenth of the ions' permittivity along it, or else the one that gives most. Where several give about a tenth, a slight change in the forces can change which that is. A negative frequency is an imaginary one. A polar distortion is one that allows a polarisation which the ions on their ideal sites wouldn't, and may be only a dopant's off-centring. Shifts are from the nearest ideal sites, less the anions' mean shift. Their polarisation has no part from the electrons, and includes that of the atoms that move around a dopant or vacancy, which isn't ferroelectricity. Space groups hold within 0.012 Å, and coordinations are Hoppe's effective ones. A cell's framework is the bonds of the cations on Ti's sites, up to 1.3 times each one's mean length. The cell counts as its phase while it keeps most of the ideal framework's bonds, gains few others, and keeps roughly its shape, so it may be tilted, distorted, or rebuilt around a dopant.", "known_errors": ["Against measurements, where the first method is judged by marks that were set beforehand. In these checks alone, a cell with any polar distortion counts as having a 1/ε of 0, since none of the measured crystals is ferroelectric.", "1/ε of titanates and KTaO₃ at room temperature, in r²SCAN+rVV10, PBEsol and the LDA: 5 values are off by a mean 46%, 61% and 32%, or with signs −43%, −61% and −12% (mark 20%). That misses. Scored again afterwards, with each polar cell's own permittivity: 5 values are off by a mean 36%, 42% and 32%, or with signs −33%, −41% and −12%.", "1/ε of rutile, titanates and BaZrO₃ under 50 K, in r²SCAN+rVV10, PBEsol and the LDA: 6 values are off by a mean 32%, 49% and 31%, or with signs −27%, −49% and −2.7% (mark 20%). That misses.", "1/ε between undoped oxides or their axes, in r²SCAN+rVV10, PBEsol and the LDA: 20 changes are off by 23%, 24% and 26% of their mean size (mark 50%); the sign is right in 20, 20 and 20 of 20 (mark 80%). That passes. Scored again afterwards, with each polar cell's own permittivity: 20 changes are off by 24%, 26% and 26% of their mean size; the sign is right in 20, 19 and 20 of 20.", "1/ε with doping or alloying, in rutile, perovskites and MgO, where Al in rutile has only a sign, in r²SCAN+rVV10, PBEsol and the LDA: 7 changes are off by 132%, 122% and 136% of their mean size (mark 50%); the sign is right in 8, 5 and 7 of 10 (mark 80%). That misses. Scored again afterwards, with each polar cell's own permittivity: 7 changes are off by 62%, 72% and 63% of their mean size; the sign is right in 8, 6 and 7 of 10.", "Whether a crystal, alloy or strained film is ferroelectric when cold, in r²SCAN+rVV10, PBEsol and the LDA: it's right in 17, 15 and 17 of 19 (mark 80%). That passes.", "SrTiO₃'s permittivity between ±1 MV/cm at room temperature, from a fit that is probably extrapolated, and which of two directions in rutile a field lowers more, in r²SCAN+rVV10, PBEsol and the LDA: 1 value is off by 39%, 54% and 17%, or with signs 39%, 54% and 17% (mark 30%); the sign is right in 1, 1 and 1 of 1 (mark 100%). That misses.", "Undoped oxides' soft modes at room temperature, in r²SCAN+rVV10, PBEsol and the LDA: 11 values are off by a mean 17%, 27% and 15%, or with signs −14%, −27% and −9% (mark 15%). That misses.", "Undoped oxides' lattice constants at room temperature, in r²SCAN+rVV10, PBEsol and the LDA: 12 values are off by a mean 0.2%, 0.3% and 1.2%, or with signs −0.2%, −0.3% and −1.2% (mark 0.5%). That passes.", "Undoped oxides' optical permittivity, which for the first method is PBEsol's on its structure, in r²SCAN+rVV10, PBEsol and the LDA: 7 values are off by a mean 15%, 16% and 15%, or with signs 15%, 16% and 15% (mark 10%). That misses.", "Undoped oxides' gaps, mostly optical ones, in HSE06, the dielectric-dependent hybrid, r²SCAN+rVV10, PBEsol and the LDA: 18 values are off by a mean 8%, 6%, 29%, 42% and 40%, or with signs −2.6%, 3.0%, −29%, −42% and −40% (mark 10%); 11 changes are off by 38%, 20%, 38%, 48% and 43% of their mean size (mark 50%); the sign is right in 10, 11, 10, 9 and 10 of 11 (mark 80%). That passes.", "Undoped SrTiO₃ is slightly ferroelectric here in r²SCAN+rVV10 and PBEsol, but not in the LDA, so a change that undoes this can raise its permittivity. The real crystal isn't polar even when cold, because of its ions' quantum motion, which is left out here.", "A ferroelectric cell's permittivity is that of one frozen domain. So a dopant or strain that makes it more polar can lower it here, and yet raise it at room temperature, by bringing the Curie point nearer. No such permittivity has a check against measurements.", "A finer k-mesh moved a soft mode's force constant by up to 0.1 eV/Å² in rutile, anatase and SrTiO₃, which is about 3% of a permittivity of 100, and 30% of one of 1,000. Equivalent axes can differ by as much. Four cases were repeated whole on finer meshes, which moved their gaps by under 1%.", "In the first 63 repeats in Quantum ESPRESSO, with other potentials, PBEsol's 1/ε differed by a median 3%. Soft crystals differed more: KTaO₃'s permittivity was about 330 here and 2,500 there, and BaO's 109 and 75.", "A doped cell is one arrangement, and not an average over them. So the arrangement, and the cell's shape, can decide the sign of a change, and of a trend with the share.", "The learned potential slightly favours polar forms. Of the first 135 cells that were searched again from another seed, two ended lower, by 1 and 4 meV per formula unit. "], "doubts": ["Some of these results are doubtful; see the notes after them."], "static_permittivity_along_a_b_c": {"r²SCAN+rVV10": [56.6, 359, 375], "PBEsol": [60.4, 259, 270], "LDA": [53.7, 277, 277]}, "principal_static_permittivities": {"r²SCAN+rVV10": [56.1, 338, 397], "PBEsol": [60.2, 237, 293], "LDA": [53.7, 277, 277]}, "optical_permittivity_along_a_b_c": {"PBEsol on the r²SCAN+rVV10 structure": [5.43, 5.56, 5.56], "PBEsol": [5.42, 5.53, 5.53], "LDA": [5.5, 5.6, 5.6]}, "along c (the most polarisable axis in PBEsol)": {"static_permittivity's_numerical_range": {"r²SCAN+rVV10": [307, 491], "PBEsol": [231, 329], "LDA": [238, 346]}, "permittivity_between_fields_of_±1_MV_per_cm": {"r²SCAN+rVV10": 151, "PBEsol": 167, "LDA": 130}, "polarisation_gained_in_each_field_uC_per_cm2": {"r²SCAN+rVV10": [16.15, 10.38], "PBEsol": [19.47, 9.98], "LDA": [11.45, 11.45]}, "energy_stored_in_each_field_J_per_cm3": {"r²SCAN+rVV10": [4.0, 4.02], "PBEsol": [3.94, 4.03], "LDA": [4.41, 4.41]}}, "soft_mode_along_a_b_c_per_cm": {"r²SCAN+rVV10": [133, 59, 59], "PBEsol": [126, 72, 72], "LDA": [133, 70, 70]}, "its_share_of_the_ions'_permittivity": {"r²SCAN+rVV10": [0.21, 0.14, 0.5], "PBEsol": [0.22, 0.37, 0.48], "LDA": [0.15, 0.74, 0.74]}, "the_cell's_lowest_and_highest_optical_vibration_per_cm": {"PBEsol": [26, 844]}, "gap_eV": {"r²SCAN+rVV10": 2.43, "PBEsol": 2.11, "LDA": 2.05, "HSE06": 3.56, "dielectric-dependent hybrid": 3.68}, "dielectric-dependent_hybrid's_share_of_exact_exchange": 0.181, "space_group": {"r²SCAN+rVV10": "P1, with a polar distortion", "PBEsol": "P1, with a polar distortion", "LDA": "P4, with a polar distortion"}, "a_b_c_A": {"r²SCAN+rVV10": [3.963, 3.915, 3.915], "PBEsol": [3.964, 3.909, 3.908], "LDA": [3.93, 3.869, 3.869]}, "angles_deg": {"r²SCAN+rVV10": [90.0, 90.0, 90.0], "PBEsol": [90.0, 90.0, 90.0], "LDA": [90.0, 90.0, 90.0]}, "volume_per_formula_unit_A3": {"r²SCAN+rVV10": 60.74, "PBEsol": 60.56, "LDA": 58.83}, "mean_polar_shift_of_Ti_along_a_b_c_A": {"r²SCAN+rVV10": [-0.048, 0.017, -0.017], "PBEsol": [-0.05, 0.028, -0.027], "LDA": [-0.041, 0.0, 0.0]}, "mean_angle_at_the_anions_that_join_octahedra_deg": {"r²SCAN+rVV10": 171.0, "PBEsol": 169.4, "LDA": 169.4}, "what_explains_them_in_r²SCAN+rVV10": {"by_element": {"Sr": {"mean_bond_A": 2.738, "shortest_bond_A": 2.568, "coordination": 11.0, "largest_shift_A": 0.1, "mean_PBEsol_born_charge_along_a_b_c_e": [2.62, 2.53, 2.53]}, "Mg": {"mean_bond_A": 2.044, "shortest_bond_A": 2.031, "coordination": 6.0, "largest_shift_A": 0.02, "mean_PBEsol_born_charge_along_a_b_c_e": [2.72, 2.59, 2.59]}, "Ta": {"mean_bond_A": 1.973, "shortest_bond_A": 1.932, "coordination": 5.9, "largest_shift_A": 0.02, "mean_PBEsol_born_charge_along_a_b_c_e": [7.82, 6.84, 6.83]}, "Ti": {"mean_bond_A": 1.952, "shortest_bond_A": 1.845, "coordination": 5.8, "largest_shift_A": 0.11, "mean_PBEsol_born_charge_along_a_b_c_e": [6.23, 6.98, 6.98]}, "O": {"largest_shift_A": 0.32, "mean_PBEsol_born_charge_along_a_b_c_e": [-2.94, -2.97, -2.97]}}, "framework's_bonds": {"ideal": 48, "lost": 0, "new": 0}, "valence_edge": {"over_the_mean_potential_at_the_oxygen_cores_eV": 122.15, "elements'_shares": {"O": 0.96}}, "conduction_edge": {"over_the_mean_potential_at_the_oxygen_cores_eV": 124.58, "elements'_shares": {"Ti": 0.95}}}, "changes": {"from": "perovskite SrTiO₃, stress-free", "1000 over the mean static permittivity": {"r²SCAN+rVV10": 2.3, "PBEsol": 2.0, "LDA": 3.4, "methods_agree_on_the_sign": "yes"}, "the permittivity between fields of ±1 MV/cm along the most polarisable axis": {"r²SCAN+rVV10": -88.0, "PBEsol": -100.0, "LDA": -65.0, "methods_agree_on_the_sign": "yes"}, "the gap, in eV": {"r²SCAN+rVV10": 0.05, "PBEsol": -0.01, "LDA": 0.07, "HSE06": 0.07, "dielectric-dependent hybrid": 0.26, "methods_agree_on_the_sign": "too close to tell"}}, "r²SCAN+rVV10_structure": {"cell_A": [[7.927, 0.0, 0.001], [0.0, 7.83, 0.0], [0.001, 0.0, 7.829]], "fractional_positions": {"Sr": "0.9931 0.0065 0.0053; 0.9928 0.0065 0.4935; 0.9932 0.4946 0.0056; 0.9929 0.4944 0.4934; 0.5045 0.0065 0.0061; 0.5046 0.0077 0.4934; 0.5046 0.4942 0.0052; 0.5046 0.4948 0.4926", "Mg": "0.2494 0.2500 0.2500", "Ta": "0.2498 0.2503 0.7499; 0.2498 0.7501 0.2499", "Ti": "0.2392 0.7504 0.7497; 0.7497 0.2509 0.2489; 0.7497 0.2531 0.7495; 0.7497 0.7510 0.2470; 0.7386 0.7527 0.7469", "O": "0.2507 0.2897 0.9936; 0.9884 0.2496 0.2498; 0.2500 0.9936 0.2102; 0.2495 0.2099 0.5064; 0.9992 0.2489 0.7509; 0.2527 0.9972 0.7908; 0.2516 0.7092 0.9978; 0.9992 0.7498 0.2517; 0.2501 0.5064 0.2900; 0.2533 0.7906 0.5029; 0.0065 0.7495 0.7499; 0.2522 0.5023 0.7093; 0.7494 0.2343 0.9968; 0.5110 0.2495 0.2509; 0.7500 0.9955 0.2655; 0.7505 0.2637 0.5044; 0.5024 0.2496 0.7497; 0.7523 0.9988 0.7352; 0.7536 0.7646 0.0017; 0.5024 0.7498 0.2498; 0.7499 0.5032 0.2362; 0.7518 0.7332 0.5011; 0.5042 0.7487 0.7517; 0.7531 0.4982 0.7666"}}, "notes_on_the_results": {"doubts": ["In r²SCAN+rVV10 a vibration that carries a dipole is so soft that the static permittivity along c (the most polarisable axis in PBEsol) is uncertain by more than 20%.", "In r²SCAN+rVV10 and PBEsol a field of 1 MV/cm seems to switch the cell to another polarisation or form, which may even lie slightly lower, so the permittivity between the fields includes that jump, and may not be reversible.", "In r²SCAN+rVV10, PBEsol and the LDA the cell is polar, so its permittivity may be a frozen ferroelectric's, and far from that at room temperature.", "In r²SCAN+rVV10 and PBEsol a vibration is so flat that the space group, and the directions of any tilts or polarisation, aren't settled."]}, "run_times": ["a search with the learned potential PET-MAD (40 atoms): 306 s on 16 vCPUs (AMD EPYC).", "a search with the learned potential PET-MAD (40 atoms): 396 s on 32 vCPUs (Intel Xeon).", "PBEsol relaxation in VASP, 7 runs (40 atoms): 378 to 941 s each on 32 vCPUs (AMD EPYC, Intel Xeon).", "PBEsol forces on displaced atoms in VASP, 13 runs (40 atoms): 1,099 to 2,691 s each on 32 vCPUs (AMD EPYC, Intel Xeon).", "r²SCAN+rVV10 relaxation in VASP (40 atoms): 1,456 s on 32 vCPUs (AMD EPYC).", "PBEsol permittivity and Born charges by perturbation theory in VASP, 2 runs (40 atoms): 1,685 to 1,990 s each on 32 vCPUs (AMD EPYC).", "r²SCAN+rVV10 forces on displaced atoms in VASP, 8 runs (40 atoms): 918 to 1,512 s each on 32 vCPUs (AMD EPYC, Intel Xeon).", "r²SCAN+rVV10 relaxation under constant forces in VASP, 8 runs (40 atoms): 582 to 1,789 s each on 32 vCPUs (AMD EPYC).", "r²SCAN+rVV10 levels on a fine mesh in VASP (40 atoms): 984 s on 32 vCPUs (AMD EPYC).", "PBEsol relaxation under constant forces in VASP, 2 runs (40 atoms): 732 to 1,046 s each on 32 vCPUs (AMD EPYC).", "PBEsol levels on a fine mesh in VASP, 2 runs (40 atoms): 639 to 831 s each on 32 vCPUs (AMD EPYC).", "LDA relaxation in VASP (40 atoms): 582 s on 32 vCPUs (AMD EPYC).", "LDA forces on displaced atoms in VASP, 2 runs (40 atoms): 370 to 1,307 s each on 32 vCPUs (AMD EPYC).", "LDA permittivity and Born charges by perturbation theory in VASP (40 atoms): 3,337 s on 32 vCPUs (Intel Xeon).", "LDA relaxation under constant forces in VASP (40 atoms): 614 s on 32 vCPUs (AMD EPYC).", "LDA levels on a fine mesh in VASP (40 atoms): 590 s on 32 vCPUs (AMD EPYC).", "HSE06 single point in VASP (40 atoms): 4,649 s on 32 vCPUs (Intel Xeon).", "dielectric-dependent hybrid single point in VASP (40 atoms): 1,420 s on 32 vCPUs (AMD EPYC)."]}